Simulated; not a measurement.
{"formula": "PaNpPu2S4", "space_group": "P2/m", "property": "magnetic ground state among collinear orders", "method": {"name": "r²SCAN", "program": "dft", "known_error": "On compounds of Ce, Yb and the actinides in our tests, it told rightly whether a magnet has a net moment or is an antiferromagnet in 29 of 41, and gave moments to 30 of 43 that have no magnetic order."}, "notes": ["The moments are spins alone, and a site's is that within a sphere whose radius is about 0.4 of its atom's shortest bond.", "A label such as Pu1 counts that element's sites, in the structure's order.", "The values with spin–orbit coupling rest on a further run, with no atom moved and the spins started along c. All the others leave it out. A small change in an actinide's spin doesn't show that the coupling matters little.", "The polarisation is averaged over about 0.1 eV.", "Few compounds of Pa have been made, so a missing competing phase is likelier than usual.", "A partly filled 5f shell has several states in r²SCAN, and a calculation can end in one that is up to 0.1 eV per atom above the lowest, with another gap and another ranking of the magnetic orders. In our tests, r²SCAN's volumes for metals with moments on uranium, plutonium or americium ran from 6% too small to 15% too large.", "The fillings of the 5f orbitals in these states weren't compared, so some of the difference between them may not be a coupling of the spins.", "r²SCAN can give a metal moments that are too large, or that the real one lacks, and can choose the wrong order."], "caution": "Some of these results are doubtful; see the notes after them.", "values": {"magnetic_order": "ferrimagnetic", "kind_of_order_is_decided_in_this_method": false, "net_moment_μB_per_formula_unit": 3.27, "magnetisation_T": 0.22, "site_moments_μB": {"Pa": -0.73, "Np": 3.68, "Pu1": -4.87, "Pu2": 4.92}, "spin_polarisation_at_fermi_level_percent": 2, "with_spin_orbit": {"sizes_of_spin_moments_μB": {"Pa": 0.37, "Np": 3.49, "Pu": 4.66}, "net_spin_moment_μB_per_formula_unit": 3.59}, "without_it_on_the_same_k_points": {"sizes_of_spin_moments_μB": {"Pa": 0.74, "Np": 3.68, "Pu": 4.9}, "net_spin_moment_μB_per_formula_unit": 3.25}, "list_of_orders": [{"order": "the ground state's order (spins opposed in none of the Np–Np pairs at 3.92 Å, all of the Pu1–Pu2 pairs at 3.95 Å, none of the Np–Pu2 pairs at 3.99 Å and all of the Np–Pu1 pairs at 5.61 Å)", "energy_meV_per_magnetic_atom": -55}, {"order": "spins opposed in all of the Np–Np pairs at 3.92 Å, half of the Pu1–Pu2 pairs at 3.95 Å, half of the Np–Pu2 pairs at 3.99 Å and all of the Np–Pu1 pairs at 5.61 Å (0.5 μB on Pa)", "energy_meV_per_magnetic_atom": -38}, {"order": "Np opposed to Pu (spins opposed in none of the Np–Np pairs at 3.92 Å, none of the Pu1–Pu2 pairs at 3.95 Å, all of the Np–Pu2 pairs at 3.99 Å and all of the Np–Pu1 pairs at 5.61 Å)", "energy_meV_per_magnetic_atom": -31}, {"order": "parallel spins on Np, Pu1 and Pu2 with Pa opposed", "energy_meV_per_magnetic_atom": 0}]}, "structure": {"cell": {"a": 7.014, "b": 3.887, "c": 6.795, "beta": 108.53}, "sites": [["Pa", "1a", 0, 0, 0], ["Np", "1e", 0.5, 0.5, 0], ["Pu", "1f", 0, 0.5, 0.5], ["Pu", "1g", 0.5, 0, 0.5], ["S", "2m", 0.2478, 0, 0.7503], ["S", "2n", 0.2486, 0.5, 0.2489]], "relaxed_in": "r²SCAN", "starting_structure": "a calculated one from the Alexandria database"}, "ground_state": {"method": "r²SCAN", "program": "dft", "energy_above_hull_meV_per_atom": 0}, "notes_on_the_results": {"notes": ["By their coarse meshes of k-points, the list's energies can be several meV off.", "The moments on protactinium, neptunium and plutonium are the spins alone, without the orbital moment, which opposes the spin and is usually as large or larger. The real moments on protactinium, neptunium and plutonium, and their order, may be quite different, and in many such metals they vanish. With five 5f electrons plutonium's real moment is about 1 μB at most, and with six it is zero, so a larger spin here doesn't mean a larger real moment.", "The magnetic order is undecided, since the lowest states are too close to rank with confidence. One of them has opposed spins and no net moment, and the values are for another. Spins are parallel out to 3.91 Å, and opposed in all of the Np–Pa pairs at 4.01 Å and in all of the Pu1–Pu2 pairs at 4.01 Å. The pairs that S bridges at over 140° are Np–S–Pu at 5.60 Å (179 to 180°), all opposed; and Pa–S–Pu at 5.60 Å (180°), all opposed.", "This is the lowest state found from 16 collinear starts. The list's distances and energies, per Pa or Np or Pu atom, are from rougher runs with fewer k-points, on the structure relaxed from parallel spins. With the two compared states relaxed and with the full k-points, this state lies 56 meV per Pa or Np or Pu atom below the state whose large Np and Pu spins are parallel. The list leaves out further states, from −19.5 up.", "DFT can miss strong correlation in the 5f bands of protactinium, neptunium and plutonium, so the real states at the Fermi level may be quite different."]}}